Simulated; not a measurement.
{"series": "Ions by the loss of Me from SiMeₙ(OH), in the gas", "what_changes": "the number of Me ligands, n", "about": "These values are gathered from the members' own records, and the series may have further members that aren't given here. A pair of members is compared in the methods that have both. The methods disagree on it if two put it in opposite orders, each by more than any stated margin, and it's otherwise too close to tell if one is within that margin. Signs are counted likewise. A percentage is null where the mean size is within the margin. Agreement between methods doesn't show that they're right.", "quantities": [{"quantity": "the threshold at 0 K of dissociative attachment, with the electron on what is lost, in eV", "methods_and_checks": ["A threshold is the least energy that an electron has to bring for the parts at rest, with no barrier or resonance calculated, and a negative one means that the step gives out energy. Single points in PySCF, in a triple-zeta basis with diffuse functions (quadruple zeta for CCSD(T)), on ωB97X-D3(BJ) structures, with a shared spin–orbit shift and, unless the value is vertical, zero-point energy. A member may never have been made. Each ion has the lowest form that any start reached. Other isomers weren't searched for, and may lie lower. Thresholds of attachment aren't checked against measurements."], "members": [{"member": "e⁻ + SiMe(OH) → Si(OH) + CH3⁻", "ωB97M-V": 3.18, "PBE0-D3(BJ)": 3.14, "r²SCAN-D4": 3.06, "B2GP-PLYP-D3(BJ)": 3.12, "CCSD(T)": 3.1}, {"member": "e⁻ + SiMe2(OH) → SiMe(OH) + CH3⁻", "ωB97M-V": 2.05, "PBE0-D3(BJ)": 2.44, "r²SCAN-D4": 2.46, "B2GP-PLYP-D3(BJ)": 2.27, "CCSD(T)": 2.12}, {"member": "e⁻ + SiMe3(OH) → SiMe2(OH) + CH3⁻", "ωB97M-V": 4.0, "PBE0-D3(BJ)": 3.89, "r²SCAN-D4": 3.78, "B2GP-PLYP-D3(BJ)": 3.93, "CCSD(T)": 3.93}], "agreement": {"margin": 0.05, "all methods": {"on_each_member's_sign": {"agree": 3, "disagree": 0}, "on_each_pair's_order": {"agree": 3, "disagree": 0}}, "PBE0-D3(BJ) against ωB97M-V": {"on_each_member's_sign": {"agree": 3, "disagree": 0}, "on_each_pair's_order": {"agree": 3, "disagree": 0}, "mean_difference": 0.08, "mean_absolute_difference_as_percent_of_the_mean_size": 5.9, "mean_absolute_difference_in_changes_between_members_as_percent_of_their_mean_size": 25.6}, "r²SCAN-D4 against ωB97M-V": {"on_each_member's_sign": {"agree": 3, "disagree": 0}, "on_each_pair's_order": {"agree": 3, "disagree": 0}, "mean_difference": 0.0233, "mean_absolute_difference_as_percent_of_the_mean_size": 8.1, "mean_absolute_difference_in_changes_between_members_as_percent_of_their_mean_size": 32.3}, "B2GP-PLYP-D3(BJ) against ωB97M-V": {"on_each_member's_sign": {"agree": 3, "disagree": 0}, "on_each_pair's_order": {"agree": 3, "disagree": 0}, "mean_difference": 0.03, "mean_absolute_difference_as_percent_of_the_mean_size": 3.8, "mean_absolute_difference_in_changes_between_members_as_percent_of_their_mean_size": 14.9}, "CCSD(T) against ωB97M-V": {"on_each_member's_sign": {"agree": 3, "disagree": 0}, "on_each_pair's_order": {"agree": 3, "disagree": 0}, "mean_difference": -0.0267, "mean_absolute_difference_as_percent_of_the_mean_size": 2.4, "mean_absolute_difference_in_changes_between_members_as_percent_of_their_mean_size": 7.7}}}, {"quantity": "the threshold at 0 K of dissociative ionisation, in eV", "methods_and_checks": ["A threshold is the least energy that an electron has to bring for the parts at rest, with no barrier or resonance calculated, and a negative one means that the step gives out energy. Single points in PySCF, in a triple-zeta basis with diffuse functions (quadruple zeta for CCSD(T)), on ωB97X-D3(BJ) structures, with a shared spin–orbit shift and, unless the value is vertical, zero-point energy. A member may never have been made. Each ion has the lowest form that any start reached. Other isomers weren't searched for, and may lie lower. The check that follows covers only the members that are marked as within it. On 16 measured thresholds of dissociative ionisation (of halomethanes, three hydrides and three carbonyls), ωB97M-V is off by a mean of 0.25 eV (2.1%), which passes the limit of 3% that was set beforehand, as do its trends."], "members": [{"member": "e⁻ + SiMe(OH) → Si(OH)⁺ + CH3 + 2 e⁻", "ωB97M-V": 9.65, "PBE0-D3(BJ)": 9.84, "r²SCAN-D4": 9.74, "B2GP-PLYP-D3(BJ)": 9.66, "CCSD(T)": 9.78}, {"member": "e⁻ + SiMe2(OH) → SiMe(OH)⁺ + CH3 + 2 e⁻", "ωB97M-V": 10.27, "PBE0-D3(BJ)": 10.37, "r²SCAN-D4": 10.24, "B2GP-PLYP-D3(BJ)": 10.28, "CCSD(T)": 10.42}, {"member": "e⁻ + SiMe3(OH) → SiMe2(OH)⁺ + CH3 + 2 e⁻", "ωB97M-V": 10.07, "PBE0-D3(BJ)": 10.04, "r²SCAN-D4": 9.92, "B2GP-PLYP-D3(BJ)": 10.0, "CCSD(T)": 10.17}], "agreement": {"margin": 0.05, "all methods": {"on_each_member's_sign": {"agree": 3, "disagree": 0}, "on_each_pair's_order": {"agree": 3, "disagree": 0}}, "PBE0-D3(BJ) against ωB97M-V": {"on_each_member's_sign": {"agree": 3, "disagree": 0}, "on_each_pair's_order": {"agree": 3, "disagree": 0}, "mean_difference": 0.0867, "mean_absolute_difference_as_percent_of_the_mean_size": 1.1, "mean_absolute_difference_in_changes_between_members_as_percent_of_their_mean_size": 35.5}, "r²SCAN-D4 against ωB97M-V": {"on_each_member's_sign": {"agree": 3, "disagree": 0}, "on_each_pair's_order": {"agree": 3, "disagree": 0}, "mean_difference": -0.03, "mean_absolute_difference_as_percent_of_the_mean_size": 0.9, "mean_absolute_difference_in_changes_between_members_as_percent_of_their_mean_size": 38.7}, "B2GP-PLYP-D3(BJ) against ωB97M-V": {"on_each_member's_sign": {"agree": 3, "disagree": 0}, "on_each_pair's_order": {"agree": 3, "disagree": 0}, "mean_difference": -0.0167, "mean_absolute_difference_as_percent_of_the_mean_size": 0.3, "mean_absolute_difference_in_changes_between_members_as_percent_of_their_mean_size": 12.9}, "CCSD(T) against ωB97M-V": {"on_each_member's_sign": {"agree": 3, "disagree": 0}, "on_each_pair's_order": {"agree": 3, "disagree": 0}, "mean_difference": 0.127, "mean_absolute_difference_as_percent_of_the_mean_size": 1.3, "mean_absolute_difference_in_changes_between_members_as_percent_of_their_mean_size": 8.1}}}, {"quantity": "the threshold at 0 K of dissociative attachment, with the electron on what remains, in eV", "methods_and_checks": ["A threshold is the least energy that an electron has to bring for the parts at rest, with no barrier or resonance calculated, and a negative one means that the step gives out energy. Single points in PySCF, in a triple-zeta basis with diffuse functions (quadruple zeta for CCSD(T)), on ωB97X-D3(BJ) structures, with a shared spin–orbit shift and, unless the value is vertical, zero-point energy. A member may never have been made. Each ion has the lowest form that any start reached. Other isomers weren't searched for, and may lie lower. Thresholds of attachment aren't checked against measurements."], "members": [{"member": "e⁻ + SiMe(OH) → Si(OH)⁻ + CH3", "ωB97M-V": 2.92, "PBE0-D3(BJ)": 2.56, "r²SCAN-D4": 2.35, "B2GP-PLYP-D3(BJ)": 2.73, "CCSD(T)": 2.74}, {"member": "e⁻ + SiMe2(OH) → SiMe(OH)⁻ + CH3", "ωB97M-V": 2.18, "PBE0-D3(BJ)": 2.21, "r²SCAN-D4": 2.09, "B2GP-PLYP-D3(BJ)": 2.22, "CCSD(T)": 2.14}, {"member": "e⁻ + SiMe3(OH) → SiMe2(OH)⁻ + CH3", "ωB97M-V": 3.05, "PBE0-D3(BJ)": 3.04, "r²SCAN-D4": 2.92, "B2GP-PLYP-D3(BJ)": 3.04, "CCSD(T)": 3.0}], "agreement": {"margin": 0.05, "all methods": {"on_each_member's_sign": {"agree": 3, "disagree": 0}, "on_each_pair's_order": {"agree": 3, "disagree": 0}}, "PBE0-D3(BJ) against ωB97M-V": {"on_each_member's_sign": {"agree": 3, "disagree": 0}, "on_each_pair's_order": {"agree": 3, "disagree": 0}, "mean_difference": -0.113, "mean_absolute_difference_as_percent_of_the_mean_size": 4.9, "mean_absolute_difference_in_changes_between_members_as_percent_of_their_mean_size": 44.8}, "r²SCAN-D4 against ωB97M-V": {"on_each_member's_sign": {"agree": 3, "disagree": 0}, "on_each_pair's_order": {"agree": 3, "disagree": 0}, "mean_difference": -0.263, "mean_absolute_difference_as_percent_of_the_mean_size": 9.7, "mean_absolute_difference_in_changes_between_members_as_percent_of_their_mean_size": 55.2}, "B2GP-PLYP-D3(BJ) against ωB97M-V": {"on_each_member's_sign": {"agree": 3, "disagree": 0}, "on_each_pair's_order": {"agree": 3, "disagree": 0}, "mean_difference": -0.0533, "mean_absolute_difference_as_percent_of_the_mean_size": 2.9, "mean_absolute_difference_in_changes_between_members_as_percent_of_their_mean_size": 26.4}, "CCSD(T) against ωB97M-V": {"on_each_member's_sign": {"agree": 3, "disagree": 0}, "on_each_pair's_order": {"agree": 3, "disagree": 0}, "mean_difference": -0.09, "mean_absolute_difference_as_percent_of_the_mean_size": 3.3, "mean_absolute_difference_in_changes_between_members_as_percent_of_their_mean_size": 16.1}}}]}